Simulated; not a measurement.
{"formula": "AgHg2BSe4", "space_group": "I-4", "property": "band gap", "method": {"name": "HSE06, without phonons or spin–orbit coupling, but for the values that name the coupling", "program": "dft", "known_error": "In our tests on 80 compounds of Cu or Ag, HSE06 missed the measured gap by 0.35 eV on average, and was usually too narrow."}, "notes": ["The change that spin–orbit coupling makes to the gap is from HSE06 made self-consistent with it."], "structure": {"cell": {"a": 5.777, "c": 11.376}, "sites": [["Ag", "2a", 0, 0, 0], ["Hg", "2b", 0, 0, 0.5], ["Hg", "2c", 0, 0.5, 0.25], ["B", "2d", 0, 0.5, 0.75], ["Se", "8g", 0.1994, 0.2916, 0.8583]], "relaxed_in": "r²SCAN+rVV10", "starting_structure": "a calculated one from the Alexandria database"}, "values": {"band_gap_eV": 0.67, "gap_type": "direct", "valence_top_at": "Γ", "conduction_bottom_at": "Γ", "least_direct_gap_eV": 0.67, "band_gap_with_spin_orbit_eV": 0.57, "least_direct_gap_with_spin_orbit_eV": 0.57}, "ground_state": {"method": "r²SCAN+rVV10", "program": "dft", "energy_above_hull_meV_per_atom": 49, "band_gap_eV": 0.1, "band_gap_with_spin_orbit_eV": 0.0, "magnetic_order": "none"}, "run_times": {"this_property": ["HSE06 single point with band energies, 2 runs (8 atoms, 75 k-points): 31 s (bands at 2 k-points) and 33 s (bands at 3 k-points) on 16 vCPUs (AMD EPYC).", "HSE06 single point (8 atoms, 75 k-points): 37 s on 16 vCPUs (AMD EPYC).", "HSE06+SOC single point (8 atoms, 75 k-points): 1.9 min on 16 vCPUs (AMD EPYC).", "HSE06+SOC single point with band energies (8 atoms, 75 k-points, bands at 3 k-points): 3.1 min on 32 vCPUs (AMD EPYC).", "Together these used 2.6 vCPU-hours."]}}